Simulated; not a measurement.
{"material": "β-AlIn₀.₅Ga₀.₅O₃/β-Al₀.₇₅In₀.₂₅GaO₃ on β-AlIn₀.₅Ga₀.₅O₃(010)", "family": "junctions of β-Ga₂O₃'s alloys", "design": {"substrate": "beta-AlIn0.5Ga0.5O3", "face": "010", "first": "beta-AlIn0.5Ga0.5O3", "second": "beta-Al0.75In0.25GaO3"}, "junction": "β-AlIn₀.₅Ga₀.₅O₃/β-Al₀.₇₅In₀.₂₅GaO₃ on β-AlIn₀.₅Ga₀.₅O₃(010)", "structure": "β-gallia", "substrate": "β-AlIn₀.₅Ga₀.₅O₃", "face": "(010)", "method": {"program": "dft", "version": "0.2.0 for most permittivities and relaxations of superlattices", "settings": "PAW at 520 eV. Each layer is relaxed in r²SCAN as a strained bulk crystal. Its band edges are those of a dielectric-dependent hybrid, which is PBE0 with its share of exact exchange set once to the inverse of the layer's electronic permittivity in r²SCAN. r²SCAN adds the shifts from a finer k-mesh and from spin–orbit coupling. The potentials at the atoms of an r²SCAN superlattice line up the two layers, whose middles are held while the interfaces relax, and the barriers are the mean of its two interfaces'."}, "check_against_measurements": {"summary": "The barrier for electrons was compared with 10 measured junctions of β-(Al,Ga)₂O₃ on β-Ga₂O₃ (Bhuiyan et al., 2020, 2021 and 2023; Wakabayashi et al., 2018), each a valence offset from photoemission plus measured gaps, with up to 52% Al, which was rounded to eighths. Its mean error was 0.07 eV in a value and 0.12 eV in a change between two junctions, but nine of the ten come from one laboratory and are uncertain by 0.15 to 0.2 eV, and four are on (100), which isn't offered here since its calculated value depends by up to 0.2 eV on where the alloy's cell is cut. The barrier for holes, on which the type of alignment rests, failed its check, and the face's effect, alloys with In or more Al, other substrates and the gaps are unchecked.", "properties": {"barrier for electrons": {"bar": "met", "least_change_taken_as_resolved": "0.2 eV"}}, "failed": {"barrier for holes": "an error in a change of 0.133 eV, against a bar of 0.06 and 0.125 for predicting no change"}}, "warnings": "An alloy is one small ordered cell, the interfaces are undoped, and the atoms don't vibrate. Whether a layer could be grown, or would relax its strain, separate or take another structure, is untested.", "definitions": "The barrier for electrons is the second layer's conduction edge less the first's, and that for holes is the first's valence edge less the second's. Of the four methods, the last is the result, and the only one that the check against measurements speaks of. The substrate only sets the lattice in the plane. Strain is positive under tension, against a lattice that in an alloy is interpolated linearly between calculated ones.", "barriers_from_the_first_layer_into_the_second_eV": {"r²SCAN": {"electrons": 0.409, "holes": -0.068}, "HSE06": {"electrons": 0.443, "holes": -0.072}, "dielectric-dependent hybrid": {"electrons": 0.44, "holes": -0.109}, "that hybrid with spin–orbit coupling": {"electrons": 0.44, "holes": -0.109}}, "calculated_alignment": "staggered (type II)", "layers": [{"material": "β-AlIn₀.₅Ga₀.₅O₃", "is_an_ordered_model_of_an_alloy": true, "strains_along_the_cell_vectors_in_the_plane_percent": [0.0, 0.0], "principal_strains_in_the_plane_percent": [0.0, 0.0], "strain_along_the_growth_percent": 0.36, "mean_bonds_A": {"In–O": 2.137, "Al–O": 1.979, "Al–O in tetrahedra": 1.792, "Ga–O in tetrahedra": 1.835}, "electronic_permittivity_r2scan": 3.44, "share_of_exact_exchange": 0.291, "orbitals_of_the_edges_r2scan": {"valence": {"O 2p": 0.969, "Al 3p": 0.018}, "conduction": {"O 2s": 0.265, "O 2p": 0.129, "In 5s": 0.235, "In 5p": 0.021, "Al 3s": 0.104, "Al 3p": 0.01, "Ga 4s": 0.233}}, "gap_eV": {"r²SCAN": 2.928, "HSE06": 4.001, "dielectric-dependent hybrid": 5.134, "that hybrid with spin–orbit coupling": 5.136}, "structure_before_relaxing_A": {"symbols": ["O", "O", "O", "O", "O", "O", "O", "O", "O", "O", "O", "O", "In", "In", "Al", "Al", "Al", "Al", "Ga", "Ga"], "cell": [[5.819, 0.0, 0.0], [-2.779204, 12.079406, 0.0], [0.0, 0.0, 3.068]], "positions": [[0.181521, 1.993102, 0.0], [2.795295, 2.089737, 0.0], [0.116998, 5.991385, 0.0], [2.922798, 6.088021, 0.0], [0.244502, 9.989669, 0.0], [2.858275, 10.086304, 0.0], [4.3124, 0.048318, 1.534], [1.634103, 3.949966, 1.534], [4.247877, 4.046601, 1.534], [-1.20808, 8.032805, 1.534], [1.405693, 8.12944, 1.534], [-1.272604, 12.031088, 1.534], [3.046905, 4.106998, 0.0], [-0.007108, 7.972408, 0.0], [1.382493, 1.932705, 1.534], [1.657303, 10.146701, 1.534], [4.375977, 1.087147, 0.0], [-1.33618, 10.99226, 0.0], [0.053422, 4.952557, 1.534], [2.986375, 7.12685, 1.534]]}, "structure_after_relaxing_A": {"symbols": ["O", "O", "O", "O", "O", "O", "O", "O", "O", "O", "O", "O", "In", "In", "Al", "Al", "Al", "Al", "Ga", "Ga"], "cell": [[5.819, 0.0, 0.0], [-2.779204, 12.079406, 0.0], [0.0, 0.0, 3.079194]], "positions": [[0.170277, 1.745842, 0.0], [2.750818, 1.848181, 0.0], [0.144945, 5.890488, 0.0], [2.894851, 6.188918, -0.0], [0.288978, 10.231225, -0.0], [2.86952, 10.333564, -0.0], [4.333233, 0.110347, 1.539597], [1.476904, 3.695236, 1.539597], [4.344047, 3.929458, 1.539597], [-1.304251, 8.149948, 1.539597], [1.562893, 8.38417, 1.539597], [-1.293437, 11.969059, 1.539597], [2.964664, 4.017843, -0.0], [0.075132, 8.061563, 0.0], [1.314176, 1.727732, 1.539597], [1.72562, 10.351674, 1.539597], [4.361218, 1.000508, -0.0], [-1.321421, 11.078898, 0.0], [0.050534, 4.875117, 1.539597], [2.989263, 7.204289, 1.539597]]}}, {"material": "β-Al₀.₇₅In₀.₂₅GaO₃", "is_an_ordered_model_of_an_alloy": true, "strains_along_the_cell_vectors_in_the_plane_percent": [0.5, 1.04], "principal_strains_in_the_plane_percent": [0.37, 1.36], "strain_along_the_growth_percent": -0.99, "mean_bonds_A": {"In–O": 2.139, "Al–O": 1.954, "Ga–O in tetrahedra": 1.85}, "electronic_permittivity_r2scan": 3.5, "share_of_exact_exchange": 0.286, "orbitals_of_the_edges_r2scan": {"valence": {"O 2p": 0.982, "Ga 3d": 0.009}, "conduction": {"O 2s": 0.29, "O 2p": 0.073, "In 5s": 0.156, "Al 3s": 0.124, "Ga 4s": 0.341, "Ga 4p": 0.011}}, "gap_eV": {"r²SCAN": 3.268, "HSE06": 4.372, "dielectric-dependent hybrid": 5.466, "that hybrid with spin–orbit coupling": 5.467}, "structure_before_relaxing_A": {"symbols": ["O", "O", "O", "O", "O", "O", "O", "O", "O", "O", "O", "O", "In", "Al", "Al", "Al", "Ga", "Ga", "Ga", "Ga"], "cell": [[5.819, 0.0, 0.0], [-2.779204, 12.079406, 0.0], [0.0, 0.0, 3.021406]], "positions": [[0.181521, 1.993102, 0.0], [2.795295, 2.089737, 0.0], [0.116998, 5.991385, 0.0], [2.922798, 6.088021, 0.0], [0.244502, 9.989669, 0.0], [2.858275, 10.086304, 0.0], [4.3124, 0.048318, 1.510703], [1.634103, 3.949966, 1.510703], [4.247877, 4.046601, 1.510703], [-1.20808, 8.032805, 1.510703], [1.405693, 8.12944, 1.510703], [-1.272604, 12.031088, 1.510703], [3.046905, 4.106998, 0.0], [-0.007108, 7.972408, 0.0], [1.382493, 1.932705, 1.510703], [1.657303, 10.146701, 1.510703], [4.375977, 1.087147, 0.0], [-1.33618, 10.99226, 0.0], [0.053422, 4.952557, 1.510703], [2.986375, 7.12685, 1.510703]]}, "structure_after_relaxing_A": {"symbols": ["O", "O", "O", "O", "O", "O", "O", "O", "O", "O", "O", "O", "In", "Al", "Al", "Al", "Ga", "Ga", "Ga", "Ga"], "cell": [[5.819, 0.0, 0.0], [-2.779204, 12.079406, 0.0], [0.0, 0.0, 3.006867]], "positions": [[0.168984, 1.804631, -0.0], [2.700765, 1.928425, -0.0], [0.196531, 6.146962, 0.0], [2.983055, 6.27477, 0.0], [0.250855, 9.972631, 0.0], [2.797833, 10.090353, -0.0], [4.280752, -0.078023, 1.503433], [1.481919, 3.824898, 1.503433], [4.427591, 4.051809, 1.503433], [-1.091026, 8.081971, 1.503433], [1.409968, 8.237974, 1.503433], [-1.319301, 11.999549, 1.503433], [3.008802, 4.127668, -0.0], [0.066933, 8.044714, 0.0], [1.315363, 1.795876, 1.503433], [1.613754, 10.15512, 1.503433], [4.332199, 0.98293, -0.0], [-1.37437, 10.943862, -0.0], [0.094849, 5.080867, 1.503433], [3.052506, 7.327072, 1.503433]]}}], "superlattice": {"thicknesses_A": {"β-Al₀.₇₅In₀.₂₅GaO₃": 10.5, "β-AlIn₀.₅Ga₀.₅O₃": 10.8}, "atoms_held": [2, 5, 9, 12, 16, 19, 22, 25, 29, 32, 36, 39, 44, 47, 50, 53, 58, 61, 64, 67, 71, 74, 78, 81, 85, 88, 93, 96, 100, 103, 107, 110, 113, 116, 121, 124, 127, 130, 135, 138], "structure_before_relaxing_A": {"symbols": ["O", "O", "O", "O", "O", "O", "O", "O", "O", "O", "O", "O", "O", "O", "O", "O", "O", "O", "O", "O", "O", "O", "O", "O", "O", "O", "O", "O", "O", "O", "O", "O", "O", "O", "O", "O", "O", "O", "O", "O", "O", "O", "In", "In", "In", "In", "Al", "Al", "Al", "Al", "Al", "Al", "Al", "Al", "Al", "Al", "Ga", "Ga", "Ga", "Ga", "Ga", "Ga", "Ga", "Ga", "Ga", "Ga", "Ga", "Ga", "Ga", "Ga", "O", "O", "O", "O", "O", "O", "O", "O", "O", "O", "O", "O", "O", "O", "O", "O", "O", "O", "O", "O", "O", "O", "O", "O", "O", "O", "O", "O", "O", "O", "O", "O", "O", "O", "O", "O", "O", "O", "O", "O", "O", "O", "In", "In", "In", "In", "In", "In", "In", "Al", "Al", "Al", "Al", "Al", "Al", "Al", "Al", "Al", "Al", "Al", "Al", "Al", "Al", "Ga", "Ga", "Ga", "Ga", "Ga", "Ga", "Ga"], "cell": [[5.819, 0.0, 0.0], [-2.779204, 12.079406, 0.0], [0.0, 0.0, 21.301214]], "positions": [[0.168984, 1.804631, 0.0], [0.168984, 1.804631, 3.006867], [0.168984, 1.804631, 6.013734], [0.168984, 1.804631, 9.020601], [2.700765, 1.928425, 3.006867], [2.700765, 1.928425, 6.013734], [2.700765, 1.928425, 9.020601], [0.196531, 6.146962, 0.0], [0.196531, 6.146962, 3.006867], [0.196531, 6.146962, 6.013734], [0.196531, 6.146962, 9.020601], [2.983055, 6.27477, 3.006867], [2.983055, 6.27477, 6.013734], [2.983055, 6.27477, 9.020601], [0.250855, 9.972631, 0.0], [0.250855, 9.972631, 3.006867], [0.250855, 9.972631, 6.013734], [0.250855, 9.972631, 9.020601], [2.797833, 10.090353, 3.006867], [2.797833, 10.090353, 6.013734], [2.797833, 10.090353, 9.020601], [1.501548, 12.001383, 1.503433], [1.501548, 12.001383, 4.5103], [1.501548, 12.001383, 7.517167], [1.481919, 3.824898, 1.503433], [1.481919, 3.824898, 4.5103], [1.481919, 3.824898, 7.517167], [1.481919, 3.824898, 10.524034], [4.427591, 4.051809, 1.503433], [4.427591, 4.051809, 4.5103], [4.427591, 4.051809, 7.517167], [-1.091026, 8.081971, 1.503433], [-1.091026, 8.081971, 4.5103], [-1.091026, 8.081971, 7.517167], [-1.091026, 8.081971, 10.524034], [1.409968, 8.237974, 1.503433], [1.409968, 8.237974, 4.5103], [1.409968, 8.237974, 7.517167], [-1.319301, 11.999549, 1.503433], [-1.319301, 11.999549, 4.5103], [-1.319301, 11.999549, 7.517167], [-1.319301, 11.999549, 10.524034], [3.008802, 4.127668, 0.0], [3.008802, 4.127668, 3.006867], [3.008802, 4.127668, 6.013734], [3.008802, 4.127668, 9.020601], [0.066933, 8.044714, 3.006867], [0.066933, 8.044714, 6.013734], [0.066933, 8.044714, 9.020601], [1.315363, 1.795876, 1.503433], [1.315363, 1.795876, 4.5103], [1.315363, 1.795876, 7.517167], [1.613754, 10.15512, 1.503433], [1.613754, 10.15512, 4.5103], [1.613754, 10.15512, 7.517167], [1.613754, 10.15512, 10.524034], [4.332199, 0.98293, 0.0], [4.332199, 0.98293, 3.006867], [4.332199, 0.98293, 6.013734], [4.332199, 0.98293, 9.020601], [-1.37437, 10.943862, 3.006867], [-1.37437, 10.943862, 6.013734], [-1.37437, 10.943862, 9.020601], [0.094849, 5.080867, 1.503433], [0.094849, 5.080867, 4.5103], [0.094849, 5.080867, 7.517167], [3.052506, 7.327072, 1.503433], [3.052506, 7.327072, 4.5103], [3.052506, 7.327072, 7.517167], [3.052506, 7.327072, 10.524034], [0.170277, 1.745842, 12.063632], [0.170277, 1.745842, 15.142826], [0.170277, 1.745842, 18.22202], [2.750818, 1.848181, 12.063632], [2.750818, 1.848181, 15.142826], [2.750818, 1.848181, 18.22202], [2.750818, 1.848181, 0.0], [0.144945, 5.890488, 12.063632], [0.144945, 5.890488, 15.142826], [0.144945, 5.890488, 18.22202], [2.894851, 6.188918, 12.063632], [2.894851, 6.188918, 15.142826], [2.894851, 6.188918, 18.22202], [2.894851, 6.188918, 0.0], [0.288978, 10.231225, 12.063632], [0.288978, 10.231225, 15.142826], [0.288978, 10.231225, 18.22202], [2.86952, 10.333564, 12.063632], [2.86952, 10.333564, 15.142826], [2.86952, 10.333564, 18.22202], [2.86952, 10.333564, 0.0], [4.333233, 0.110347, 10.524035], [4.333233, 0.110347, 13.603229], [4.333233, 0.110347, 16.682423], [4.333233, 0.110347, 19.761617], [1.476904, 3.695236, 13.603229], [1.476904, 3.695236, 16.682423], [1.476904, 3.695236, 19.761617], [4.344047, 3.929458, 10.524035], [4.344047, 3.929458, 13.603229], [4.344047, 3.929458, 16.682423], [4.344047, 3.929458, 19.761617], [-1.304251, 8.149948, 13.603229], [-1.304251, 8.149948, 16.682423], [-1.304251, 8.149948, 19.761617], [1.562893, 8.38417, 10.524035], [1.562893, 8.38417, 13.603229], [1.562893, 8.38417, 16.682423], [1.562893, 8.38417, 19.761617], [-1.293437, 11.969059, 13.603229], [-1.293437, 11.969059, 16.682423], [-1.293437, 11.969059, 19.761617], [2.964664, 4.017843, 12.063632], [2.964664, 4.017843, 15.142826], [2.964664, 4.017843, 18.22202], [0.075132, 8.061563, 12.063632], [0.075132, 8.061563, 15.142826], [0.075132, 8.061563, 18.22202], [0.075132, 8.061563, 0.0], [1.314176, 1.727732, 10.524035], [1.314176, 1.727732, 13.603229], [1.314176, 1.727732, 16.682423], [1.314176, 1.727732, 19.761617], [1.72562, 10.351674, 13.603229], [1.72562, 10.351674, 16.682423], [1.72562, 10.351674, 19.761617], [4.361218, 1.000508, 12.063632], [4.361218, 1.000508, 15.142826], [4.361218, 1.000508, 18.22202], [-1.321421, 11.078898, 12.063632], [-1.321421, 11.078898, 15.142826], [-1.321421, 11.078898, 18.22202], [-1.321421, 11.078898, 0.0], [0.050534, 4.875117, 10.524035], [0.050534, 4.875117, 13.603229], [0.050534, 4.875117, 16.682423], [0.050534, 4.875117, 19.761617], [2.989263, 7.204289, 13.603229], [2.989263, 7.204289, 16.682423], [2.989263, 7.204289, 19.761617]]}, "structure_after_relaxing_A": {"symbols": ["O", "O", "O", "O", "O", "O", "O", "O", "O", "O", "O", "O", "O", "O", "O", "O", "O", "O", "O", "O", "O", "O", "O", "O", "O", "O", "O", "O", "O", "O", "O", "O", "O", "O", "O", "O", "O", "O", "O", "O", "O", "O", "In", "In", "In", "In", "Al", "Al", "Al", "Al", "Al", "Al", "Al", "Al", "Al", "Al", "Ga", "Ga", "Ga", "Ga", "Ga", "Ga", "Ga", "Ga", "Ga", "Ga", "Ga", "Ga", "Ga", "Ga", "O", "O", "O", "O", "O", "O", "O", "O", "O", "O", "O", "O", "O", "O", "O", "O", "O", "O", "O", "O", "O", "O", "O", "O", "O", "O", "O", "O", "O", "O", "O", "O", "O", "O", "O", "O", "O", "O", "O", "O", "O", "O", "In", "In", "In", "In", "In", "In", "In", "Al", "Al", "Al", "Al", "Al", "Al", "Al", "Al", "Al", "Al", "Al", "Al", "Al", "Al", "Ga", "Ga", "Ga", "Ga", "Ga", "Ga", "Ga"], "cell": [[5.819, 0.0, 0.0], [-2.779204, 12.079406, 0.0], [0.0, 0.0, 21.301214]], "positions": [[0.194265, 1.799921, -0.041135], [0.18121, 1.806463, 3.000022], [0.168984, 1.804631, 6.013734], [0.188518, 1.796152, 9.041822], [2.700279, 1.90931, 3.018747], [2.700765, 1.928425, 6.013734], [2.704023, 1.905209, 9.019171], [0.182837, 5.908773, -0.061561], [0.182145, 6.123872, 2.978577], [0.196531, 6.146962, 6.013734], [0.189899, 6.124724, 9.056023], [2.943208, 6.215809, 3.047648], [2.983055, 6.27477, 6.013734], [2.948724, 6.213993, 8.993736], [0.268357, 10.187004, -0.00989], [0.258769, 10.001562, 3.026629], [0.250855, 9.972631, 6.013734], [0.257144, 10.011917, 9.003422], [2.798604, 10.152868, 3.012088], [2.797833, 10.090353, 6.013734], [2.791353, 10.186853, 9.033836], [1.522084, 12.064373, 1.490469], [1.501548, 12.001383, 4.5103], [1.502127, 12.024584, 7.526993], [1.48182, 3.771564, 1.502401], [1.481919, 3.824898, 4.5103], [1.478821, 3.819022, 7.518637], [1.484383, 3.759338, 10.547485], [4.38709, 3.988683, 1.483], [4.427591, 4.051809, 4.5103], [4.430852, 4.051516, 7.519986], [-1.199624, 8.117297, 1.717093], [-1.091026, 8.081971, 4.5103], [-1.090322, 8.068467, 7.487173], [-1.193395, 8.116973, 10.315971], [1.470518, 8.296624, 1.625358], [1.409968, 8.237974, 4.5103], [1.418178, 8.24299, 7.519302], [-1.315796, 11.987854, 1.447532], [-1.319301, 11.999549, 4.5103], [-1.31731, 12.002592, 7.518413], [-1.305215, 11.987189, 10.595921], [2.964014, 4.085407, -0.021003], [3.003922, 4.082417, 3.012283], [3.008802, 4.127668, 6.013734], [3.004285, 4.075476, 9.021565], [0.073271, 8.070501, 3.068265], [0.066933, 8.044714, 6.013734], [0.076314, 8.076104, 8.955984], [1.322815, 1.76647, 1.482847], [1.315363, 1.795876, 4.5103], [1.317356, 1.785996, 7.519792], [1.665662, 10.238919, 1.487134], [1.613754, 10.15512, 4.5103], [1.617907, 10.185872, 7.529669], [1.668903, 10.257887, 10.56713], [4.347422, 1.010526, -0.040988], [4.344048, 0.991666, 3.015606], [4.332199, 0.98293, 6.013734], [4.347592, 0.989539, 9.046043], [-1.360139, 10.966285, 2.987004], [-1.37437, 10.943862, 6.013734], [-1.358239, 10.979892, 9.049818], [0.072087, 4.978493, 1.524633], [0.094849, 5.080867, 4.5103], [0.097906, 5.082369, 7.524954], [3.018563, 7.272038, 1.561954], [3.052506, 7.327072, 4.5103], [3.055038, 7.31104, 7.519272], [3.020663, 7.273694, 10.48278], [0.156211, 1.759915, 12.084196], [0.170277, 1.745842, 15.142826], [0.167042, 1.755922, 18.211527], [2.753544, 1.876418, 12.058161], [2.750818, 1.848181, 15.142826], [2.747569, 1.850274, 18.222317], [2.697245, 1.900626, -0.016933], [0.18756, 5.905856, 12.103877], [0.144945, 5.890488, 15.142826], [0.139186, 5.892533, 18.209795], [2.958732, 6.257895, 12.035269], [2.894851, 6.188918, 15.142826], [2.897287, 6.200392, 18.227858], [2.957284, 6.257569, 0.013805], [0.271318, 10.188415, 12.056757], [0.288978, 10.231225, 15.142826], [0.290504, 10.216945, 18.203813], [2.868858, 10.248149, 12.073901], [2.86952, 10.333564, 15.142826], [2.879348, 10.301564, 18.203722], [2.864926, 10.242935, -0.024862], [4.309403, 0.020111, 10.608746], [4.328348, 0.091347, 13.609795], [4.333233, 0.110347, 16.682423], [4.327382, 0.052486, 19.689743], [1.486147, 3.698483, 13.605043], [1.476904, 3.695236, 16.682423], [1.486053, 3.712985, 19.734055], [4.391181, 3.995924, 10.550025], [4.343644, 3.930673, 13.606935], [4.344047, 3.929458, 16.682423], [4.340889, 3.922996, 19.747076], [-1.30068, 8.165951, 13.587242], [-1.304251, 8.149948, 16.682423], [-1.310994, 8.182393, 19.770769], [1.475696, 8.307763, 10.414447], [1.540786, 8.375633, 13.591962], [1.562893, 8.38417, 16.682423], [1.535139, 8.371543, 19.76531], [-1.29817, 11.967509, 13.603836], [-1.293437, 11.969059, 16.682423], [-1.303686, 11.962687, 19.742255], [2.976939, 4.074018, 12.063807], [2.964664, 4.017843, 15.142826], [2.96386, 4.032139, 18.21184], [0.040638, 8.031409, 12.006567], [0.075132, 8.061563, 15.142826], [0.067064, 8.050015, 18.22582], [0.034862, 8.032218, 0.039528], [1.32066, 1.76311, 10.570366], [1.314203, 1.736095, 13.607177], [1.314176, 1.727732, 16.682423], [1.328136, 1.738159, 19.731442], [1.715586, 10.323372, 13.61871], [1.72562, 10.351674, 16.682423], [1.72055, 10.304864, 19.728645], [4.351289, 1.002863, 12.089746], [4.361218, 1.000508, 15.142826], [4.360379, 1.010741, 18.202481], [-1.33929, 11.043133, 12.091809], [-1.321421, 11.078898, 15.142826], [-1.319323, 11.06127, 18.20827], [-1.342347, 11.03966, -0.046154], [0.080294, 4.980699, 10.514212], [0.053619, 4.868969, 13.612229], [0.050534, 4.875117, 16.682423], [0.04683, 4.864647, 19.738801], [2.985565, 7.223893, 13.605356], [2.989263, 7.204289, 16.682423], [2.983531, 7.232052, 19.756842]]}}, "run_times": ["r²SCAN relaxation of a strained layer in the DFT code, 2 runs (20 atoms): 27 to 58 s each on 16 vCPUs (AMD EPYC).", "r²SCAN bands and permittivity of a strained layer in the DFT code, 2 runs (20 atoms): 97 to 136 s each on 16 vCPUs (Intel Xeon).", "r²SCAN, HSE06, dielectric-dependent hybrid and spin–orbit levels of a strained layer in the DFT code, 2 runs (20 atoms): 65 to 114 s each on 16 vCPUs (AMD EPYC).", "r²SCAN relaxation of the superlattice (140 atoms): 135 s on 16 vCPUs (AMD EPYC)."]}